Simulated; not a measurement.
{"formula": "RbNaCa2Nb4O13", "space_group": "P4/mmm", "property": "refractive index and optical absorption", "method": {"name": "r²SCAN by independent particles, moved to HSE06's gap, without excitons, local fields, phonons or spin–orbit coupling", "program": "dft", "known_error": "In our tests on 54 crystals with direct gaps over 1.2 eV, it missed the refractive index measured below the gap by 3% on average, while Abbe numbers were about a quarter too high, and absorption near the edge was often only half the measured."}, "notes": ["The onsets share the error of HSE06's gap. In our tests on 25 oxides of early transition metals to which it gave 2 to 4 eV, HSE06 missed the measured gap, mostly an edge of absorption, by 0.4 eV on average, and was usually too wide.", "The remaining notes are on the crystal's structure and ground state.", "The gap in r²SCAN is typically 20 to 30% too narrow, by our tests."], "structure": {"cell": {"a": 3.921, "c": 18.962}, "sites": [["Rb", "1a", 0, 0, 0], ["Na", "1b", 0, 0, 0.5], ["Ca", "2g", 0, 0, 0.2787], ["Nb", "2h", 0.5, 0.5, 0.1728], ["Nb", "2h", 0.5, 0.5, 0.3945], ["O", "1d", 0.5, 0.5, 0.5], ["O", "2h", 0.5, 0.5, 0.0796], ["O", "2h", 0.5, 0.5, 0.2933], ["O", "4i", 0, 0.5, 0.1953], ["O", "4i", 0, 0.5, 0.3937]], "relaxed_in": "r²SCAN", "starting_structure": "a calculated one from the Materials Project"}, "values": {"refractive_index_at_long_wavelengths": 2.05, "electronic_permittivity": 4.21, "refractive_index_at_589_nm": 2.11, "refractive_index_at_589_nm_by_polarisation": {"across c": 2.1, "along c": 2.14}, "birefringence_at_long_wavelengths": 0.044, "birefringence_at_589_nm": 0.04, "abbe_number": 23, "onset_of_direct_absorption_at_1_per_μm_eV": 4.06, "onset_above_band_gap_eV": 1.05, "onset_of_direct_absorption_at_10_per_μm_eV": 4.67, "direct_absorption_at_589_nm_per_μm": 0, "efficiency_of_an_ideal_solar_cell_0.5_μm_thick_by_direct_absorption_percent": 0.0}, "ground_state": {"method": "r²SCAN", "program": "dft", "energy_above_hull_meV_per_atom": 41, "magnetic_order": "none"}, "notes_on_the_results": {"notes": ["Every transition is moved up by 0.98 eV, which makes the least direct gap 3.65 eV, as in HSE06. The band gap in HSE06 is 3.01 eV, and without phonons nothing is absorbed between the two.", "The transition across r²SCAN's least direct gap, at Γ, is forbidden or nearly so: its Kane energy 2|p|²/m is under 0.01 eV. The first transition at that point whose mean Kane energy is 1 eV or more lies 0.40 eV higher.", "Direct absorption that is under 1 per μm, but can still matter in a thick piece, begins at the least direct gap of 3.65 eV.", "Some polarisation reaches 1 per μm at 4.04 eV, and at 4.72 eV all of them do, a spread of 0.67 eV. By axis, it is first reached at 4.04 eV across c and 4.72 eV along c.", "Up to 11 eV, the mean ε₂, smoothed by 0.1 eV, has peaks of 6.4 at 6.6 eV and 4.9 at 9.8 eV.", "Sunlight (AM1.5G) offers 1.8 mA/cm² above the band gap of 3.01 eV, of which a film 500 nm thick on a mirror, with no reflection at its front, absorbs 0.0 by direct transitions. With only the radiative loss of a perfect absorber with that gap, a film's efficiency would be 0.0%. With so indirect a gap a real film also absorbs with a phonon's help, as silicon does, and could be far more efficient."]}, "run_times": {"this_property": ["HSE06 single point with band energies (21 atoms, 36 k-points, bands at 4 k-points): 20 s on 16 vCPUs (Intel Xeon).", "r²SCAN single point with independent-particle optics (21 atoms, 50 k-points, 177 bands, k·p interpolation between the k-points): 3.5 min on 4 vCPUs (Intel Xeon).", "r²SCAN single point with independent-particle optics (21 atoms, 50 k-points, 1 k-point for the optics, 64 empty bands): 34 s on 4 vCPUs (Intel Xeon).", "Together these used 21 vCPU-minutes."]}}